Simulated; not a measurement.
{"series": "on Si(100)-(2×1), with one H on each dimer atom: M(NMe₂)₃ binds at Si–H and loses NMe₂ as HNMe₂", "what_changes": "the central atom M", "about": "These values are gathered from the members' own records, and the series may have further members that aren't given here. A pair of members is compared in the methods that have both. The methods disagree on it if two put it in opposite orders, each by more than any stated margin, and it's otherwise too close to tell if one is within that margin. Signs are counted likewise. A percentage is null where the mean size is within the margin. Agreement between methods doesn't show that they're right.", "quantities": [{"quantity": "the barrier from the lowest earlier minimum on the surface to the saddle, in eV", "methods_and_checks": [{"for": ["Al (monomer)", "B", "Ga (monomer)", "P"], "about": "Plane-wave PAW DFT on slabs in VASP 6.6.1, with no zero-point terms. A learned potential proposed the structures, r²SCAN+rVV10 converged them, and any other method is a single point on those. This sort of step hasn't been checked against measurements. Where 17 of our saddles' energies from the gas were set against experiments, mostly for small molecules on silicon and metals, r²SCAN+rVV10 was off by 0.38 eV on average (70% of their mean size), and too low in 16. On the same structures the error was 0.30 eV (55%) in rev-vdW-DF2, 0.28 eV (51%) in RPBE. These checks, and any counts of repeated searches, are from calculations in our DFT code, another code. On our DFT code's structures for 81 cases, VASP's barriers and energies differed from that code's by a mean 0.016 eV in r²SCAN+rVV10 (1.4% of their mean size), by 0.009 eV or less in HSE06-D3(BJ) and RPBE (under 1%), and by 0.031 eV in rev-vdW-DF2 (3%). In the 38 quickest of 64 cases that were repeated whole, r²SCAN+rVV10's values differed by a median 0.013 eV (1%). But three of those searches ended with another path or site, and had values up to fourfold, or 1.5 eV, apart. RPBE has no dispersion term, so can put a state that dispersion binds, as it does a large adsorbed molecule, far too high. The methods' agreement is therefore also counted without it. A value “on a cluster” is a hybrid's on the slab, corrected to the named method on a cluster that is cut from it, and so isn't independent of that hybrid's."}, {"for": ["As"], "about": "Plane-wave PAW DFT on slabs in VASP 6.6.1, with no zero-point terms. A learned potential proposed the structures, r²SCAN+rVV10 converged them, and any other method is a single point on those. This sort of step hasn't been checked against measurements. Where 17 of our saddles' energies from the gas were set against experiments, mostly for small molecules on silicon and metals, r²SCAN+rVV10 was off by 0.38 eV on average (70% of their mean size), and too low in 16. On the same structures the error was 0.30 eV (55%) in rev-vdW-DF2, 0.28 eV (51%) in RPBE. These checks, and any counts of repeated searches, are from calculations in our DFT code, another code. On our DFT code's structures for 81 cases, VASP's barriers and energies differed from that code's by a mean 0.016 eV in r²SCAN+rVV10 (1.4% of their mean size), by 0.009 eV or less in HSE06-D3(BJ) and RPBE (under 1%), and by 0.031 eV in rev-vdW-DF2 (3%). In the 38 quickest of 64 cases that were repeated whole, r²SCAN+rVV10's values differed by a median 0.013 eV (1%). But three of those searches ended with another path or site, and had values up to fourfold, or 1.5 eV, apart. RPBE has no dispersion term, so can put a state that dispersion binds, as it does a large adsorbed molecule, far too high. The methods' agreement is therefore also counted without it."}], "members": [{"member": "Al (monomer)", "r²SCAN+rVV10": 0.75, "HSE06-D3(BJ)": 0.7, "rev-vdW-DF2": 0.7, "RPBE": 0.77, "ωB97M-V on a cluster": 0.93}, {"member": "As", "note": "Its own record lists a doubt.", "r²SCAN+rVV10": 0.64, "HSE06-D3(BJ)": 0.67, "rev-vdW-DF2": 0.59, "RPBE": 0.64}, {"member": "B", "note": "Its own record lists a doubt.", "r²SCAN+rVV10": 1.28, "HSE06-D3(BJ)": 1.19, "rev-vdW-DF2": 1.23, "RPBE": 1.7, "ωB97M-V on a cluster": 1.36}, {"member": "Ga (monomer)", "r²SCAN+rVV10": 0.67, "HSE06-D3(BJ)": 0.63, "rev-vdW-DF2": 0.6, "RPBE": 0.53, "ωB97M-V on a cluster": 0.86}, {"member": "P", "r²SCAN+rVV10": 1.12, "HSE06-D3(BJ)": 1.18, "rev-vdW-DF2": 0.96, "RPBE": 1.37, "ωB97M-V on a cluster": 1.45}], "agreement": {"margin": 0.03, "all methods but RPBE and ωB97M-V on a cluster": {"on_each_member's_sign": {"agree": 5, "disagree": 0}, "on_each_pair's_order": {"agree": 7, "disagree": 0, "too_close_to_tell": 3}}, "all methods": {"on_each_member's_sign": {"agree": 5, "disagree": 0}, "on_each_pair's_order": {"agree": 7, "disagree": 1, "too_close_to_tell": 2}}, "HSE06-D3(BJ) against r²SCAN+rVV10": {"on_each_member's_sign": {"agree": 5, "disagree": 0}, "on_each_pair's_order": {"agree": 7, "disagree": 0, "too_close_to_tell": 3}, "mean_difference": -0.018, "mean_absolute_difference_as_percent_of_the_mean_size": 6.1, "mean_absolute_difference_in_changes_between_members_as_percent_of_their_mean_size": 22.0}, "rev-vdW-DF2 against r²SCAN+rVV10": {"on_each_member's_sign": {"agree": 5, "disagree": 0}, "on_each_pair's_order": {"agree": 9, "disagree": 0, "too_close_to_tell": 1}, "mean_difference": -0.076, "mean_absolute_difference_as_percent_of_the_mean_size": 8.5, "mean_absolute_difference_in_changes_between_members_as_percent_of_their_mean_size": 13.9}, "RPBE against r²SCAN+rVV10": {"on_each_member's_sign": {"agree": 5, "disagree": 0}, "on_each_pair's_order": {"agree": 9, "disagree": 0, "too_close_to_tell": 1}, "mean_difference": 0.11, "mean_absolute_difference_as_percent_of_the_mean_size": 18.6, "mean_absolute_difference_in_changes_between_members_as_percent_of_their_mean_size": 79.2}, "ωB97M-V on a cluster against r²SCAN+rVV10": {"on_each_member's_sign": {"agree": 4, "disagree": 0}, "on_each_pair's_order": {"agree": 5, "disagree": 1}, "mean_difference": 0.195, "mean_absolute_difference_as_percent_of_the_mean_size": 20.4, "mean_absolute_difference_in_changes_between_members_as_percent_of_their_mean_size": 34.5}}}, {"quantity": "the largest rise on the whole way from the reactants to the products, any desorption included, in eV", "methods_and_checks": [{"for": ["Al (monomer)", "B", "Ga (monomer)", "P"], "about": "Plane-wave PAW DFT on slabs in VASP 6.6.1, with no zero-point terms. A learned potential proposed the structures, r²SCAN+rVV10 converged them, and any other method is a single point on those. This sort of step hasn't been checked against measurements. Where 17 of our saddles' energies from the gas were set against experiments, mostly for small molecules on silicon and metals, r²SCAN+rVV10 was off by 0.38 eV on average (70% of their mean size), and too low in 16. On the same structures the error was 0.30 eV (55%) in rev-vdW-DF2, 0.28 eV (51%) in RPBE. These checks, and any counts of repeated searches, are from calculations in our DFT code, another code. On our DFT code's structures for 81 cases, VASP's barriers and energies differed from that code's by a mean 0.016 eV in r²SCAN+rVV10 (1.4% of their mean size), by 0.009 eV or less in HSE06-D3(BJ) and RPBE (under 1%), and by 0.031 eV in rev-vdW-DF2 (3%). In the 38 quickest of 64 cases that were repeated whole, r²SCAN+rVV10's values differed by a median 0.013 eV (1%). But three of those searches ended with another path or site, and had values up to fourfold, or 1.5 eV, apart. RPBE has no dispersion term, so can put a state that dispersion binds, as it does a large adsorbed molecule, far too high. The methods' agreement is therefore also counted without it. A value “on a cluster” is a hybrid's on the slab, corrected to the named method on a cluster that is cut from it, and so isn't independent of that hybrid's."}, {"for": ["As"], "about": "Plane-wave PAW DFT on slabs in VASP 6.6.1, with no zero-point terms. A learned potential proposed the structures, r²SCAN+rVV10 converged them, and any other method is a single point on those. This sort of step hasn't been checked against measurements. Where 17 of our saddles' energies from the gas were set against experiments, mostly for small molecules on silicon and metals, r²SCAN+rVV10 was off by 0.38 eV on average (70% of their mean size), and too low in 16. On the same structures the error was 0.30 eV (55%) in rev-vdW-DF2, 0.28 eV (51%) in RPBE. These checks, and any counts of repeated searches, are from calculations in our DFT code, another code. On our DFT code's structures for 81 cases, VASP's barriers and energies differed from that code's by a mean 0.016 eV in r²SCAN+rVV10 (1.4% of their mean size), by 0.009 eV or less in HSE06-D3(BJ) and RPBE (under 1%), and by 0.031 eV in rev-vdW-DF2 (3%). In the 38 quickest of 64 cases that were repeated whole, r²SCAN+rVV10's values differed by a median 0.013 eV (1%). But three of those searches ended with another path or site, and had values up to fourfold, or 1.5 eV, apart. RPBE has no dispersion term, so can put a state that dispersion binds, as it does a large adsorbed molecule, far too high. The methods' agreement is therefore also counted without it."}], "members": [{"member": "Al (monomer)", "r²SCAN+rVV10": 1.44, "HSE06-D3(BJ)": 1.39, "rev-vdW-DF2": 1.33, "RPBE": 1.27, "ωB97M-V on a cluster": 1.43}, {"member": "As", "note": "Its own record lists a doubt.", "r²SCAN+rVV10": 0.64, "HSE06-D3(BJ)": 0.67, "rev-vdW-DF2": 0.59, "RPBE": 1.07}, {"member": "B", "note": "Its own record lists a doubt.", "r²SCAN+rVV10": 1.28, "HSE06-D3(BJ)": 1.19, "rev-vdW-DF2": 1.23, "RPBE": 2.24, "ωB97M-V on a cluster": 1.36}, {"member": "Ga (monomer)", "r²SCAN+rVV10": 0.97, "HSE06-D3(BJ)": 0.94, "rev-vdW-DF2": 0.87, "RPBE": 1.03, "ωB97M-V on a cluster": 0.99}, {"member": "P", "r²SCAN+rVV10": 1.12, "HSE06-D3(BJ)": 1.18, "rev-vdW-DF2": 0.96, "RPBE": 1.69, "ωB97M-V on a cluster": 1.45}], "agreement": {"margin": 0.03, "all methods but RPBE and ωB97M-V on a cluster": {"on_each_member's_sign": {"agree": 5, "disagree": 0}, "on_each_pair's_order": {"agree": 9, "disagree": 0, "too_close_to_tell": 1}}, "all methods": {"on_each_member's_sign": {"agree": 5, "disagree": 0}, "on_each_pair's_order": {"agree": 6, "disagree": 4}}, "HSE06-D3(BJ) against r²SCAN+rVV10": {"on_each_member's_sign": {"agree": 5, "disagree": 0}, "on_each_pair's_order": {"agree": 9, "disagree": 0, "too_close_to_tell": 1}, "mean_difference": -0.016, "mean_absolute_difference_as_percent_of_the_mean_size": 4.8, "mean_absolute_difference_in_changes_between_members_as_percent_of_their_mean_size": 19.9}, "rev-vdW-DF2 against r²SCAN+rVV10": {"on_each_member's_sign": {"agree": 5, "disagree": 0}, "on_each_pair's_order": {"agree": 10, "disagree": 0}, "mean_difference": -0.094, "mean_absolute_difference_as_percent_of_the_mean_size": 8.6, "mean_absolute_difference_in_changes_between_members_as_percent_of_their_mean_size": 14.7}, "RPBE against r²SCAN+rVV10": {"on_each_member's_sign": {"agree": 5, "disagree": 0}, "on_each_pair's_order": {"agree": 7, "disagree": 3}, "mean_difference": 0.37, "mean_absolute_difference_as_percent_of_the_mean_size": 40.2, "mean_absolute_difference_in_changes_between_members_as_percent_of_their_mean_size": 145.0}, "ωB97M-V on a cluster against r²SCAN+rVV10": {"on_each_member's_sign": {"agree": 4, "disagree": 0}, "on_each_pair's_order": {"agree": 4, "disagree": 1, "too_close_to_tell": 1}, "mean_difference": 0.105, "mean_absolute_difference_as_percent_of_the_mean_size": 9.1, "mean_absolute_difference_in_changes_between_members_as_percent_of_their_mean_size": 68.8}}}, {"quantity": "the saddle's energy from the gas, in eV", "methods_and_checks": [{"for": ["Al (monomer)", "B", "Ga (monomer)", "P"], "about": "Plane-wave PAW DFT on slabs in VASP 6.6.1, with no zero-point terms. A learned potential proposed the structures, r²SCAN+rVV10 converged them, and any other method is a single point on those. This sort of step hasn't been checked against measurements. Where 17 of our saddles' energies from the gas were set against experiments, mostly for small molecules on silicon and metals, r²SCAN+rVV10 was off by 0.38 eV on average (70% of their mean size), and too low in 16. On the same structures the error was 0.30 eV (55%) in rev-vdW-DF2, 0.28 eV (51%) in RPBE. These checks, and any counts of repeated searches, are from calculations in our DFT code, another code. On our DFT code's structures for 81 cases, VASP's barriers and energies differed from that code's by a mean 0.016 eV in r²SCAN+rVV10 (1.4% of their mean size), by 0.009 eV or less in HSE06-D3(BJ) and RPBE (under 1%), and by 0.031 eV in rev-vdW-DF2 (3%). In the 38 quickest of 64 cases that were repeated whole, r²SCAN+rVV10's values differed by a median 0.013 eV (1%). But three of those searches ended with another path or site, and had values up to fourfold, or 1.5 eV, apart. RPBE has no dispersion term, so can put a state that dispersion binds, as it does a large adsorbed molecule, far too high. The methods' agreement is therefore also counted without it. A value “on a cluster” is a hybrid's on the slab, corrected to the named method on a cluster that is cut from it, and so isn't independent of that hybrid's."}, {"for": ["As"], "about": "Plane-wave PAW DFT on slabs in VASP 6.6.1, with no zero-point terms. A learned potential proposed the structures, r²SCAN+rVV10 converged them, and any other method is a single point on those. This sort of step hasn't been checked against measurements. Where 17 of our saddles' energies from the gas were set against experiments, mostly for small molecules on silicon and metals, r²SCAN+rVV10 was off by 0.38 eV on average (70% of their mean size), and too low in 16. On the same structures the error was 0.30 eV (55%) in rev-vdW-DF2, 0.28 eV (51%) in RPBE. These checks, and any counts of repeated searches, are from calculations in our DFT code, another code. On our DFT code's structures for 81 cases, VASP's barriers and energies differed from that code's by a mean 0.016 eV in r²SCAN+rVV10 (1.4% of their mean size), by 0.009 eV or less in HSE06-D3(BJ) and RPBE (under 1%), and by 0.031 eV in rev-vdW-DF2 (3%). In the 38 quickest of 64 cases that were repeated whole, r²SCAN+rVV10's values differed by a median 0.013 eV (1%). But three of those searches ended with another path or site, and had values up to fourfold, or 1.5 eV, apart. RPBE has no dispersion term, so can put a state that dispersion binds, as it does a large adsorbed molecule, far too high. The methods' agreement is therefore also counted without it."}], "members": [{"member": "Al (monomer)", "r²SCAN+rVV10": 0.1, "HSE06-D3(BJ)": -0.05, "rev-vdW-DF2": 0.04, "RPBE": 1.27, "ωB97M-V on a cluster": 0.22}, {"member": "As", "note": "Its own record lists a doubt.", "r²SCAN+rVV10": 0.12, "HSE06-D3(BJ)": 0.01, "rev-vdW-DF2": 0.06, "RPBE": 1.07}, {"member": "B", "note": "Its own record lists a doubt.", "r²SCAN+rVV10": 0.75, "HSE06-D3(BJ)": 0.58, "rev-vdW-DF2": 0.68, "RPBE": 2.1, "ωB97M-V on a cluster": 0.77}, {"member": "Ga (monomer)", "r²SCAN+rVV10": -0.02, "HSE06-D3(BJ)": -0.14, "rev-vdW-DF2": -0.08, "RPBE": 1.03, "ωB97M-V on a cluster": 0.12}, {"member": "P", "r²SCAN+rVV10": 0.61, "HSE06-D3(BJ)": 0.58, "rev-vdW-DF2": 0.43, "RPBE": 1.69, "ωB97M-V on a cluster": 0.88}], "agreement": {"margin": 0.03, "all methods but RPBE and ωB97M-V on a cluster": {"on_each_member's_sign": {"agree": 2, "disagree": 1, "too_close_to_tell": 2}, "on_each_pair's_order": {"agree": 8, "disagree": 0, "too_close_to_tell": 2}}, "all methods": {"on_each_member's_sign": {"agree": 2, "disagree": 2, "too_close_to_tell": 1}, "on_each_pair's_order": {"agree": 8, "disagree": 2}}, "HSE06-D3(BJ) against r²SCAN+rVV10": {"on_each_member's_sign": {"agree": 2, "disagree": 1, "too_close_to_tell": 2}, "on_each_pair's_order": {"agree": 8, "disagree": 0, "too_close_to_tell": 2}, "mean_difference": -0.116, "mean_absolute_difference_as_percent_of_the_mean_size": 36.3, "mean_absolute_difference_in_changes_between_members_as_percent_of_their_mean_size": 15.6}, "rev-vdW-DF2 against r²SCAN+rVV10": {"on_each_member's_sign": {"agree": 4, "disagree": 0, "too_close_to_tell": 1}, "on_each_pair's_order": {"agree": 9, "disagree": 0, "too_close_to_tell": 1}, "mean_difference": -0.086, "mean_absolute_difference_as_percent_of_the_mean_size": 26.9, "mean_absolute_difference_in_changes_between_members_as_percent_of_their_mean_size": 12.2}, "RPBE against r²SCAN+rVV10": {"on_each_member's_sign": {"agree": 4, "disagree": 0, "too_close_to_tell": 1}, "on_each_pair's_order": {"agree": 9, "disagree": 0, "too_close_to_tell": 1}, "mean_difference": 1.12, "mean_absolute_difference_as_percent_of_the_mean_size": 350.0, "mean_absolute_difference_in_changes_between_members_as_percent_of_their_mean_size": 44.9}, "ωB97M-V on a cluster against r²SCAN+rVV10": {"on_each_member's_sign": {"agree": 3, "disagree": 0, "too_close_to_tell": 1}, "on_each_pair's_order": {"agree": 5, "disagree": 1}, "mean_difference": 0.138, "mean_absolute_difference_as_percent_of_the_mean_size": 37.2, "mean_absolute_difference_in_changes_between_members_as_percent_of_their_mean_size": 27.3}}}, {"quantity": "the adsorption energy, in eV", "methods_and_checks": [{"for": ["Al (monomer)", "B", "Ga (monomer)", "P"], "about": "Plane-wave PAW DFT on slabs in VASP 6.6.1, with no zero-point terms. A learned potential proposed the structures, r²SCAN+rVV10 converged them, and any other method is a single point on those. This sort of step hasn't been checked against measurements. Where 17 of our saddles' energies from the gas were set against experiments, mostly for small molecules on silicon and metals, r²SCAN+rVV10 was off by 0.38 eV on average (70% of their mean size), and too low in 16. On the same structures the error was 0.30 eV (55%) in rev-vdW-DF2, 0.28 eV (51%) in RPBE. These checks, and any counts of repeated searches, are from calculations in our DFT code, another code. On our DFT code's structures for 81 cases, VASP's barriers and energies differed from that code's by a mean 0.016 eV in r²SCAN+rVV10 (1.4% of their mean size), by 0.009 eV or less in HSE06-D3(BJ) and RPBE (under 1%), and by 0.031 eV in rev-vdW-DF2 (3%). In the 38 quickest of 64 cases that were repeated whole, r²SCAN+rVV10's values differed by a median 0.013 eV (1%). But three of those searches ended with another path or site, and had values up to fourfold, or 1.5 eV, apart. RPBE has no dispersion term, so can put a state that dispersion binds, as it does a large adsorbed molecule, far too high. The methods' agreement is therefore also counted without it. A value “on a cluster” is a hybrid's on the slab, corrected to the named method on a cluster that is cut from it, and so isn't independent of that hybrid's."}, {"for": ["As"], "about": "Plane-wave PAW DFT on slabs in VASP 6.6.1, with no zero-point terms. A learned potential proposed the structures, r²SCAN+rVV10 converged them, and any other method is a single point on those. This sort of step hasn't been checked against measurements. Where 17 of our saddles' energies from the gas were set against experiments, mostly for small molecules on silicon and metals, r²SCAN+rVV10 was off by 0.38 eV on average (70% of their mean size), and too low in 16. On the same structures the error was 0.30 eV (55%) in rev-vdW-DF2, 0.28 eV (51%) in RPBE. These checks, and any counts of repeated searches, are from calculations in our DFT code, another code. On our DFT code's structures for 81 cases, VASP's barriers and energies differed from that code's by a mean 0.016 eV in r²SCAN+rVV10 (1.4% of their mean size), by 0.009 eV or less in HSE06-D3(BJ) and RPBE (under 1%), and by 0.031 eV in rev-vdW-DF2 (3%). In the 38 quickest of 64 cases that were repeated whole, r²SCAN+rVV10's values differed by a median 0.013 eV (1%). But three of those searches ended with another path or site, and had values up to fourfold, or 1.5 eV, apart. RPBE has no dispersion term, so can put a state that dispersion binds, as it does a large adsorbed molecule, far too high. The methods' agreement is therefore also counted without it."}], "members": [{"member": "Al (monomer)", "r²SCAN+rVV10": -0.65, "HSE06-D3(BJ)": -0.75, "rev-vdW-DF2": -0.67, "RPBE": 0.49, "ωB97M-V on a cluster": -0.71}, {"member": "As", "note": "Its own record lists a doubt.", "r²SCAN+rVV10": -0.53, "HSE06-D3(BJ)": -0.67, "rev-vdW-DF2": -0.53, "RPBE": 0.43}, {"member": "B", "note": "Its own record lists a doubt.", "r²SCAN+rVV10": -0.53, "HSE06-D3(BJ)": -0.61, "rev-vdW-DF2": -0.55, "RPBE": 0.4, "ωB97M-V on a cluster": -0.59}, {"member": "Ga (monomer)", "r²SCAN+rVV10": -0.68, "HSE06-D3(BJ)": -0.77, "rev-vdW-DF2": -0.68, "RPBE": 0.51, "ωB97M-V on a cluster": -0.73}, {"member": "P", "r²SCAN+rVV10": -0.51, "HSE06-D3(BJ)": -0.6, "rev-vdW-DF2": -0.53, "RPBE": 0.32, "ωB97M-V on a cluster": -0.57}], "agreement": {"margin": 0.03, "all methods but RPBE and ωB97M-V on a cluster": {"on_each_member's_sign": {"agree": 5, "disagree": 0}, "on_each_pair's_order": {"agree": 6, "disagree": 0, "too_close_to_tell": 4}}, "all methods": {"on_each_member's_sign": {"agree": 0, "disagree": 5}, "on_each_pair's_order": {"agree": 0, "disagree": 7, "too_close_to_tell": 3}}, "HSE06-D3(BJ) against r²SCAN+rVV10": {"on_each_member's_sign": {"agree": 5, "disagree": 0}, "on_each_pair's_order": {"agree": 6, "disagree": 0, "too_close_to_tell": 4}, "mean_difference": -0.1, "mean_absolute_difference_as_percent_of_the_mean_size": 17.2, "mean_absolute_difference_in_changes_between_members_as_percent_of_their_mean_size": 28.3}, "rev-vdW-DF2 against r²SCAN+rVV10": {"on_each_member's_sign": {"agree": 5, "disagree": 0}, "on_each_pair's_order": {"agree": 6, "disagree": 0, "too_close_to_tell": 4}, "mean_difference": -0.012, "mean_absolute_difference_as_percent_of_the_mean_size": 2.1, "mean_absolute_difference_in_changes_between_members_as_percent_of_their_mean_size": 13.0}, "RPBE against r²SCAN+rVV10": {"on_each_member's_sign": {"agree": 0, "disagree": 5}, "on_each_pair's_order": {"agree": 0, "disagree": 6, "too_close_to_tell": 4}, "mean_difference": 1.01, "mean_absolute_difference_as_percent_of_the_mean_size": 174.1, "mean_absolute_difference_in_changes_between_members_as_percent_of_their_mean_size": 202.2}, "ωB97M-V on a cluster against r²SCAN+rVV10": {"on_each_member's_sign": {"agree": 4, "disagree": 0}, "on_each_pair's_order": {"agree": 4, "disagree": 0, "too_close_to_tell": 2}, "mean_difference": -0.0575, "mean_absolute_difference_as_percent_of_the_mean_size": 9.7, "mean_absolute_difference_in_changes_between_members_as_percent_of_their_mean_size": 4.8}}}, {"quantity": "the reaction energy, in eV", "methods_and_checks": [{"for": ["Al (monomer)", "B", "Ga (monomer)", "P"], "about": "Plane-wave PAW DFT on slabs in VASP 6.6.1, with no zero-point terms. A learned potential proposed the structures, r²SCAN+rVV10 converged them, and any other method is a single point on those. This sort of step hasn't been checked against measurements. Where 17 of our saddles' energies from the gas were set against experiments, mostly for small molecules on silicon and metals, r²SCAN+rVV10 was off by 0.38 eV on average (70% of their mean size), and too low in 16. On the same structures the error was 0.30 eV (55%) in rev-vdW-DF2, 0.28 eV (51%) in RPBE. These checks, and any counts of repeated searches, are from calculations in our DFT code, another code. On our DFT code's structures for 81 cases, VASP's barriers and energies differed from that code's by a mean 0.016 eV in r²SCAN+rVV10 (1.4% of their mean size), by 0.009 eV or less in HSE06-D3(BJ) and RPBE (under 1%), and by 0.031 eV in rev-vdW-DF2 (3%). In the 38 quickest of 64 cases that were repeated whole, r²SCAN+rVV10's values differed by a median 0.013 eV (1%). But three of those searches ended with another path or site, and had values up to fourfold, or 1.5 eV, apart. RPBE has no dispersion term, so can put a state that dispersion binds, as it does a large adsorbed molecule, far too high. The methods' agreement is therefore also counted without it. A value “on a cluster” is a hybrid's on the slab, corrected to the named method on a cluster that is cut from it, and so isn't independent of that hybrid's."}, {"for": ["As"], "about": "Plane-wave PAW DFT on slabs in VASP 6.6.1, with no zero-point terms. A learned potential proposed the structures, r²SCAN+rVV10 converged them, and any other method is a single point on those. This sort of step hasn't been checked against measurements. Where 17 of our saddles' energies from the gas were set against experiments, mostly for small molecules on silicon and metals, r²SCAN+rVV10 was off by 0.38 eV on average (70% of their mean size), and too low in 16. On the same structures the error was 0.30 eV (55%) in rev-vdW-DF2, 0.28 eV (51%) in RPBE. These checks, and any counts of repeated searches, are from calculations in our DFT code, another code. On our DFT code's structures for 81 cases, VASP's barriers and energies differed from that code's by a mean 0.016 eV in r²SCAN+rVV10 (1.4% of their mean size), by 0.009 eV or less in HSE06-D3(BJ) and RPBE (under 1%), and by 0.031 eV in rev-vdW-DF2 (3%). In the 38 quickest of 64 cases that were repeated whole, r²SCAN+rVV10's values differed by a median 0.013 eV (1%). But three of those searches ended with another path or site, and had values up to fourfold, or 1.5 eV, apart. RPBE has no dispersion term, so can put a state that dispersion binds, as it does a large adsorbed molecule, far too high. The methods' agreement is therefore also counted without it."}], "members": [{"member": "Al (monomer)", "r²SCAN+rVV10": 0.02, "HSE06-D3(BJ)": -0.22, "rev-vdW-DF2": -0.05, "RPBE": 0.47, "ωB97M-V on a cluster": 0.01}, {"member": "As", "note": "Its own record lists a doubt.", "r²SCAN+rVV10": -0.67, "HSE06-D3(BJ)": -0.96, "rev-vdW-DF2": -0.71, "RPBE": -0.21}, {"member": "B", "note": "Its own record lists a doubt.", "r²SCAN+rVV10": 0.54, "HSE06-D3(BJ)": 0.38, "rev-vdW-DF2": 0.49, "RPBE": 1.03, "ωB97M-V on a cluster": 0.54}, {"member": "Ga (monomer)", "r²SCAN+rVV10": -0.74, "HSE06-D3(BJ)": -0.9, "rev-vdW-DF2": -0.75, "RPBE": -0.2, "ωB97M-V on a cluster": -0.74}, {"member": "P", "r²SCAN+rVV10": -0.43, "HSE06-D3(BJ)": -0.69, "rev-vdW-DF2": -0.49, "RPBE": 0.02}], "agreement": {"margin": 0.03, "all methods but RPBE and ωB97M-V on a cluster": {"on_each_member's_sign": {"agree": 4, "disagree": 0, "too_close_to_tell": 1}, "on_each_pair's_order": {"agree": 9, "disagree": 1}}, "all methods": {"on_each_member's_sign": {"agree": 3, "disagree": 1, "too_close_to_tell": 1}, "on_each_pair's_order": {"agree": 9, "disagree": 1}}, "HSE06-D3(BJ) against r²SCAN+rVV10": {"on_each_member's_sign": {"agree": 4, "disagree": 0, "too_close_to_tell": 1}, "on_each_pair's_order": {"agree": 9, "disagree": 1}, "mean_difference": -0.222, "mean_absolute_difference_as_percent_of_the_mean_size": 46.2, "mean_absolute_difference_in_changes_between_members_as_percent_of_their_mean_size": 11.1}, "rev-vdW-DF2 against r²SCAN+rVV10": {"on_each_member's_sign": {"agree": 4, "disagree": 0, "too_close_to_tell": 1}, "on_each_pair's_order": {"agree": 10, "disagree": 0}, "mean_difference": -0.046, "mean_absolute_difference_as_percent_of_the_mean_size": 9.6, "mean_absolute_difference_in_changes_between_members_as_percent_of_their_mean_size": 4.3}, "RPBE against r²SCAN+rVV10": {"on_each_member's_sign": {"agree": 3, "disagree": 0, "too_close_to_tell": 2}, "on_each_pair's_order": {"agree": 9, "disagree": 0, "too_close_to_tell": 1}, "mean_difference": 0.478, "mean_absolute_difference_as_percent_of_the_mean_size": 99.6, "mean_absolute_difference_in_changes_between_members_as_percent_of_their_mean_size": 6.8}, "ωB97M-V on a cluster against r²SCAN+rVV10": {"on_each_member's_sign": {"agree": 2, "disagree": 0, "too_close_to_tell": 1}, "on_each_pair's_order": {"agree": 3, "disagree": 0}, "mean_difference": -0.00333, "mean_absolute_difference_as_percent_of_the_mean_size": 0.8, "mean_absolute_difference_in_changes_between_members_as_percent_of_their_mean_size": 0.8}}}]}